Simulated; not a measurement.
{"formula": "CaMgIn4S8", "space_group": "R3m", "property": "orbital make-up of the electronic states", "method": {"name": "r²SCAN, with Löwdin's projections of the states", "program": "our DFT code", "known_error": "In our tests on 61 crystals, our DFT code and VASP agreed within 0.05 eV on a centre and 1 point on a share nine times in ten, but another choice of orbitals often changes a share by 10 to 60% of itself, and typically moves a centre by 0.1 eV, or by 0.3 for an early metal's d and 0.7 for a metal's p."}, "notes": ["Our DFT code projects the states on free atoms' orbitals, made orthogonal by Löwdin's method, and our own script averages over energy, so counts and shares are approximate.", "A shell's centre is the mean energy of the middle 80% of its filled states, over all its element's atoms, and its marks are the means around their 10% and 90% points. Its count includes its share of the bonds, so a formally empty shell has one too.", "Energies are from the valence-band top, and states are counted down to −17 eV. A shell may have gaps between its marks, so its centre is a mean and needn't be a level. Weight in a distant band can pull a mark far out, and the centre too.", "The shares of the highest filled and the lowest empty state are means over any states that are degenerate with them. Those within 0.3 eV can differ, since a flatter band nearby can outweigh that state.", "The rest of the states lies in shells that aren't named, such as most elements' outer s, or in no orbital, as between the atoms. Most metals' empty p shells aren't projected on, so their neighbours' counts and shares take in part of that weight.", "The empty d shell of Ca is projected on for the shares, and not for the counts.", "The d shell of Ca is wide enough to take in part of the neighbours' states, so its weight in the filled states can be too high.", "These states are calculated without spin–orbit coupling, which would split In 5p."], "values": {"filled_shells": {"In 5s": {"electrons_per_atom": 0.9, "centre_eV": -5.63, "lower_mark_eV": -12.2, "upper_mark_eV": -3.5}, "In 5p": {"electrons_per_atom": 1.5, "centre_eV": null, "lower_mark_eV": null, "upper_mark_eV": -1.4}, "S 3p": {"electrons_per_atom": 4.9, "centre_eV": -1.69, "lower_mark_eV": -4.2, "upper_mark_eV": -0.3}}, "shares_within_0.3_eV_of_the_valence_band_top_percent": {"S 3p": 95, "Ca 3d": 2, "In 5p": 1, "the rest": 2}, "shares_within_0.3_eV_of_the_conduction_band_bottom_percent": {"In 5s": 48, "S 3p": 17, "In 5p": 9, "the rest": 25}, "shares_of_the_highest_filled_state_percent": {"S 3p": 98, "the rest": 2}, "shares_of_the_lowest_empty_state_percent": {"In 5s": 53, "S 3p": 10, "In 5p": 9, "the rest": 28}}, "structure": {"cell": {"a": 7.781, "c": 18.93}, "sites": [["Ca", "3a", 0, 0, 0], ["Mg", "3a", 0, 0, 0.3747], ["In", "3a", 0, 0, 0.7592], ["In", "9b", 0.1617, 0.8383, 0.2141], ["S", "3a", 0, 0, 0.1391], ["S", "3a", 0, 0, 0.623], ["S", "9b", 0.1537, 0.8463, 0.4651], ["S", "9b", 0.1844, 0.8156, 0.9586]], "relaxed_in": "r²SCAN", "starting_structure": "a calculated one from the Alexandria database"}, "ground_state": {"method": "r²SCAN", "program": "our DFT code", "energy_above_hull_meV_per_atom": 55, "magnetic_order": "none"}, "notes_on_the_results": {"notes": ["Part of In 5p lies far down, among the s bands, which pull its lower mark down to −12.1 eV, and can pull its centre too, which comes out at −5.45 eV, so neither is given as a value.", "The remaining notes are on the crystal's structure and ground state.", "At its size, the gap in r²SCAN is typically 20 to 40% too narrow, by our tests, and can be under half the real one."]}, "run_times": {"this_property": ["Our DFT code, r²SCAN single point with density of states, 2 runs (14 atoms, 4×4×4 k-mesh, 9×9×9 k-mesh for the density of states): 26 to 29 s each on 16 vCPUs (AMD EPYC).", "Of these, the runs added for the analysis of the shells (methods run: r²SCAN) used 6.9 vCPU-minutes.", "Of these, the runs added for the analysis of the band edges (methods run: r²SCAN) used 7.7 vCPU-minutes.", "A calculation may also rest on runs that weren't added for it."]}}